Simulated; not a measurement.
{"formula": "BaFeIrAs2", "space_group": "I-4m2", "property": "magnetic ordering temperature, exchange couplings and magnons", "method": {"name": "r²SCAN linear response, with a classical Monte Carlo", "program": "The DFT code and UppASD 6.0.2"}, "notes": ["The spins are turned slightly, with all the electrons free to relax, and the energy is mapped on E = −Σ J e·e over pairs of unit vectors, so a positive J favours parallel spins.", "The model leaves out anisotropy, which can hold a collinear order against a small gain.", "The Curie–Weiss temperature is much rougher than an ordering temperature, and can have the wrong sign where couplings compete.", "A coupling's neighbours are the number of such pairs that an atom of its first site has, on average.", "The values leave out spin–orbit coupling.", "The remaining notes are on the crystal's structure and ground state.", "r²SCAN puts the magnetic metals Cr, Fe and Co too low in energy beside many of their compounds, so one that has been made can seem unstable, most of all where that element is among its competing phases.", "r²SCAN can give a metal moments that are too large, or that the real one lacks, and can choose the wrong order."], "caution": "Some of these results are doubtful; see the notes after them.", "structure": {"cell": {"a": 4.046, "c": 13.026}, "sites": [["Ba", "2a", 0, 0, 0], ["Fe", "2c", 0, 0.5, 0.25], ["Ir", "2d", 0, 0.5, 0.75], ["As", "4e", 0, 0, 0.3557]], "relaxed_in": "r²SCAN", "starting_structure": "a calculated one, made by putting other elements into a structure from the Materials Project or the Crystallography Open Database and relaxing it with the learned potential PET-OMat"}, "values": {"neel_temperature_K": null, "mean_field_temperature_K": null, "curie_weiss_temperature_K": -752, "model_keeps_the_order": false, "magnon_bandwidth_meV": null, "mean_spins_with_what_they_induce_μB": {"Fe": 2.92}, "chief_couplings": [{"pair": "Fe–Fe", "distance_Å": 4.05, "neighbours": 4, "spins": "opposed", "J_meV": -41.7}, {"pair": "Fe–Fe", "distance_Å": 5.72, "neighbours": 2, "spins": "parallel", "J_meV": -9.3}, {"pair": "Fe–Fe", "distance_Å": 5.72, "neighbours": 2, "spins": "parallel", "J_meV": -6.7}, {"pair": "Fe–Fe", "distance_Å": 7.11, "neighbours": 4, "spins": "opposed", "J_meV": 2.6}, {"pair": "Fe–Fe", "distance_Å": 7.11, "neighbours": 4, "spins": "parallel", "J_meV": -1.7}, {"pair": "Fe–Fe", "distance_Å": 9.13, "neighbours": 8, "spins": "opposed", "J_meV": -1.5}, {"pair": "Fe–Fe", "distance_Å": 9.13, "neighbours": 8, "spins": "parallel", "J_meV": 0.1}]}, "ground_state": {"method": "r²SCAN", "program": "dft", "energy_above_hull_meV_per_atom": 62, "magnetic_order": "antiferromagnetic"}, "notes_on_the_results": {"notes": ["In this calculation it is a metal.", "All of one atom's couplings add up to: Fe +122 meV. In such a sum each counts as positive where it favours this order. The model fades them out between 12 and 24 Å, and each sum is of the faded ones, though the chief couplings are given whole. In the model, parallel spins lie 157 meV per spin above this order, with the structure held.", "Cooled in UppASD, the model ends in a spiral or canted state, 5.8 meV per spin below this order. That gain is 8.8% of the cooled state's energy. In that state the Fe–Fe pairs at 4.05 Å that are opposed in this order have a mean cosine of −0.84, and the Fe–Fe pairs at 9.13 Å that are parallel in this order have a mean cosine of −0.84.", "In a classical Monte Carlo (UppASD) the cooled state orders at 206 K, against 507 K in mean field. Since that state isn't the collinear order that was calculated, neither of its temperatures is given as a value. Couplings from small turns may not hold so far from the calculated order, so they suggest only that turning some spins would lower it.", "The response is on a k-mesh of 540 points, with a smearing of 0.1 eV.", "A metal's distant couplings converge slowly. In our test on 142 metals of up to 16 atoms, by the force theorem, a k-mesh 1.5 times as fine, with the couplings faded out by 36 Å, changed the mean-field temperature by a median 1%. It changed those stiffnesses and magnon speeds that we would give as values by a median 3%, and one in ten by over 14%, and it reversed the order's stability against small turns in 9 of the metals."]}, "run_times": {"this_property": ["r²SCAN single point (10 atoms, 64 k-points, spin-polarised, light settings): 12 s on 4 vCPUs (AMD EPYC).", "r²SCAN single point with exchange couplings (10 atoms, 540 k-points, spin-polarised): 14 min on 16 vCPUs (Intel Xeon).", "UppASD, classical Heisenberg Monte Carlo temperature scan with the model's ground state (2 spins and 534 couplings per cell, supercells of some thousands of spins): 8.9 min on 2 vCPUs (AMD EPYC).", "Together these used 4.1 vCPU-hours."]}}